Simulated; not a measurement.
{"formula": "MoRu6Ga5", "space_group": "Immm", "property": "Mössbauer parameters", "of": {"nucleus": "99Ru"}, "method": {"name": "r²SCAN", "program": "dft", "known_error": "In our tests its isomer shifts missed 11 measured ones by 0.06 mm/s on average, of a range of 1.9."}, "notes": ["The parameters are for atoms at rest. Velocities are for the γ ray of 89.4 keV. The coupling is eQVzz, for the excited level's tabulated quadrupole moment Q of +231 mb (Stone, IAEA, INDC(NDS)-0833, 2021). A site's number counts its element's sites in the structure's order.", "The isomer shift is against Ru metal, from the density at the nucleus by a straight line that is fitted to the measured shifts of 11 sites. Four of those are complex ions, which we calculated in salts of our own choice. We haven't compared this nucleus's calculated couplings with measured ones."], "structure": {"cell": {"a": 4.272, "b": 6.019, "c": 12.767}, "sites": [["Mo", "2a", 0, 0, 0], ["Ru", "4h", 0, 0.2448, 0.5], ["Ru", "8l", 0, 0.2527, 0.1675], ["Ga", "2d", 0.5, 0, 0.5], ["Ga", "4i", 0, 0, 0.3313], ["Ga", "4j", 0.5, 0, 0.1621]], "relaxed_in": "r²SCAN", "starting_structure": "a calculated one from the Alexandria database"}, "values": {"sites": {"Ru1": {"isomer_shift_mm_per_s": -0.45, "quadrupole_coupling_mm_per_s": 0.21, "Vzz_1e21_V_per_m2": 2.68, "asymmetry": 0.35, "Vzz_axis": "along a"}, "Ru2": {"isomer_shift_mm_per_s": -0.54, "quadrupole_coupling_mm_per_s": 0.19, "Vzz_1e21_V_per_m2": 2.44, "asymmetry": 0.02, "Vzz_axis": "along its bonds to Ga and Mo"}}, "mean_isomer_shift_mm_per_s": -0.51}, "ground_state": {"method": "r²SCAN", "program": "dft", "energy_above_hull_meV_per_atom": 0, "magnetic_order": "none"}, "notes_on_the_results": {"notes": ["By Löwdin's projections, Ru1's d orbitals hold 7.47 electrons, and dxy + dx²−y² − (dxz + dyz)/2 − dz² is +0.11, with z along the axis of Vzz; Ru2's d orbitals hold 7.49 electrons, and dxy + dx²−y² − (dxz + dyz)/2 − dz² is +0.11, with z along the axis of Vzz. These counts move charge from anions to cations, so they compare only between sites with like neighbours, and to about 0.03 electron. A positive imbalance makes Vzz more positive, but uneven p orbitals, which aren't counted, often outweigh it."]}, "run_times": {"this_property": ["r²SCAN single point with electric field gradients (12 atoms, 1,125 k-points): 16 s on 16 vCPUs (AMD EPYC).", "r²SCAN single point with electric field gradients (12 atoms, 540 k-points): 31 s on 4 vCPUs (AMD EPYC).", "r²SCAN single point (12 atoms, 540 k-points): 49 s on 4 vCPUs (AMD EPYC).", "Together these used 9.6 vCPU-minutes."]}}